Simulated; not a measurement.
{"property": "migration barrier of a dopant or an impurity", "host": "SnO", "host_structure": "tetragonal", "guest": "Br", "defect": "interstitial Br", "charge": 1, "unpaired_electrons": 0, "choice_of_charge": "A rough first look in r²SCAN tried the charges +1 and −1. This one was taken as the lowest of those over part of the gap. It needn't be the stable one at a given Fermi level.", "definition": "The highest point of the lowest path that was found on which the guest can travel without end in at least one direction, counted from the defect's lowest form (a form is a relaxed local minimum), at a fixed charge and spin. As for diffusion in equilibrium, the path needn't pass through that form, though a guest that starts there has to get out of it first. The guest may take a host atom's site while that atom stays beside it (within 3.3 Å for the lowest form, unless the path has a lower one, and about 4.7 Å on the way, or 0.3 Å more in the larger cell). It leaves out the energy to form the defect, and any trapping at others.", "method": "Plane-wave PAW DFT in our DFT code, on the host's r²SCAN lattice, with the supercell fixed and all atoms free. Forms were relaxed from many starts and joined by climbing-image elastic bands, in r²SCAN at 420 eV, in 64 sites with one mean-value k-point. The search then went on from its low forms and hops in 216 sites with one mean-value k-point. In all it took 73 relaxations and 48 bands in r²SCAN. r²SCAN's barrier is from single points on the deciding structures, at 520 eV with 2×2×2 k-points. HSE06's adds to each of those the change from r²SCAN to HSE06 in the 64-site cell, where both relaxed the forms and the bands. HSE06 had no search of its own. The barrier has no spin polarisation. Single points at 420 eV, with the searches' k-points, then tested the lowest form and the highest saddle against r²SCAN's triplet and, if that lay under 2.5 eV above, against a start with opposite spins. Warnings about magnetism can come from those. A charged cell has a uniform background, and no correction, which would nearly cancel in a barrier. There is no zero-point, thermal, spin–orbit or added dispersion term.", "known_errors": "Against measured barriers of interstitials, r²SCAN missed 13 in covalent semiconductors, mostly silicon, by 0.11 eV on average (at worst 0.75 too low); 5 of H, Li and He in TiO₂, SnO₂ and In₂O₃ by 0.42 eV on average (at worst 1.15 too low); and 10 loosely measured ones, most in nitrides, by 0.43 eV on average (at worst 1.15 too low). HSE06 did about as well. None was of a halogen or in HfO₂, ZrO₂ or Al₂O₃, and a measured barrier can include trapping or be along a harder direction. The search can miss a lower form or path. A second one, with other random starts and twice the effort, moved 3 of 97 barriers by over 0.1 eV. VASP, on the same structures, came within 0.02 eV of 18 r²SCAN barriers of closed-shell defects in hosts with a gap, on average, and 0.11 at worst.", "migration_barrier_eV": {"r2SCAN": 0.93, "HSE06": 1.05}, "r2SCAN_barrier_is_for_travel": "within the (0 0 1) plane", "directions": {"about": "These are r²SCAN's as relaxed, and those by extent count from form A. Directions and planes are in the conventional cell, and stand for their equivalents, which together may span more dimensions than one path does. All but the lowest had a lighter search, and so are upper bounds.", "r2SCAN_barriers_by_extent_of_travel_eV": {"within the (0 0 1) plane": 0.93, "in all three dimensions": 2.34}}, "path": {"about": "Structures and energies here are r²SCAN's as relaxed, before the final single points, and energies count from form A. A letter stands for all of a form's copies by symmetry, and a hop may be taken either way. Up to five of the lowest forms are listed, with those on the path. Other atoms than those named may lie well off their sites.", "forms": {"A": {"r2SCAN_energy_eV": 0.0, "is": "Br between the sites. Nearest to the guest are 1 Sn at 2.45 Å."}, "B": {"r2SCAN_energy_eV": 1.11, "is": "Br on a site of O, with a displaced O atom 3.2 Å from it. Nearest to the guest are 4 Sn at 2.78 to 2.86 Å and 5 O at 3.01 to 3.16 Å."}, "C": {"r2SCAN_energy_eV": 1.16, "is": "Br on a site of O, with a displaced O atom 3.3 Å from it. Nearest to the guest are 4 Sn at 2.81 to 2.85 Å and 5 O at 3.02 to 3.28 Å."}, "D": {"r2SCAN_energy_eV": 1.41, "is": "Br between the sites. Nearest to the guest are 1 Sn at 2.56 Å, 2 Sn at 2.87 Å and 2 O at 2.93 to 3.02 Å."}, "E": {"r2SCAN_energy_eV": 1.7, "is": "Br 0.6 Å from a site of O, with a displaced O atom 3.2 Å from it. Nearest to the guest are 4 Sn at 2.74 to 2.92 Å and 5 O at 3.00 to 3.20 Å."}}, "hops": [{"hop": 1, "between": ["A", "A"], "largest_moves": "Br by 2.7 Å, Sn by 1.1 Å and Sn by 1.1 Å", "r2SCAN_energies_along_it_eV": [0.0, 0.1, 0.49, 0.93, 0.61, 0.25, 0.06, 0.0], "is_the_highest": true}], "a_sequence_of_hops_that_repeats": [1], "at_the_highest_saddle": "Nearest to the guest are 2 Sn at 2.58 Å and 4 O at 3.14 Å."}, "r2SCAN_as_relaxed_by_sites_in_the_supercell_eV": {"64": 0.94, "216": 0.93, "64, for the larger cell's form and saddle": 0.94}, "structures": {"about": "The cells are the host's r²SCAN ones. The atoms are those within 4.5 Å of the guest, in Å from it, as r²SCAN relaxed them. The saddle needn't lie beside the lowest form.", "space_group": "P4/nmm (129)", "conventional_cell_ang": [[3.808, 0.0, 0.0], [0.0, 3.808, 0.0], [0.0, 0.0, 4.94]], "supercell_ang": [[-11.423, 11.423, 0.0], [-11.423, -11.423, 0.0], [11.423, 0.0, 14.819]], "lowest_form": ["Br 0.00 0.00 0.00", "Sn 0.00 0.00 2.45", "Sn 1.98 1.98 -1.44", "Sn -1.98 1.98 -1.44", "Sn -1.98 -1.98 -1.44", "Sn 1.98 -1.98 -1.44", "O 0.00 1.94 -2.53", "O -1.94 0.00 -2.53", "O 1.94 0.00 -2.53", "O 0.00 -1.94 -2.53", "O 1.96 0.00 2.88", "O -0.01 1.96 2.88", "O 0.00 -1.96 2.88", "O -1.96 -0.01 2.88", "Sn 0.00 0.00 -3.64", "Sn 0.00 3.77 1.43", "Sn -3.77 0.00 1.43", "Sn 3.77 0.00 1.43", "Sn 0.00 -3.77 1.43"], "highest_saddle": ["Br 0.00 0.00 0.00", "Sn -1.13 1.13 -2.02", "Sn 1.13 -1.13 2.02", "O -1.10 -0.84 -2.82", "O 0.84 1.10 -2.82", "O 1.10 0.84 2.82", "O -0.84 -1.10 2.82", "Sn 1.03 2.82 1.49", "Sn -2.82 -1.03 1.49", "Sn 2.82 1.03 -1.49", "Sn -1.03 -2.82 -1.49", "O -2.75 0.85 2.61", "O -0.85 2.75 2.61", "O 2.75 -0.85 -2.61", "O 0.85 -2.76 -2.62", "Sn -0.92 0.92 3.84", "Sn 0.92 -0.92 -3.84", "Sn -2.73 2.73 1.38", "Sn 2.73 -2.73 -1.38", "O -3.02 1.08 -2.90", "O -1.08 3.02 -2.90", "O 3.02 -1.08 2.90", "O 1.08 -3.02 2.90"]}, "warnings_in_any_run_including_those_set_aside": {"cutoff_below_recommended": "The cutoff of 420 eV is below the recommended 500 eV.", "barrier_in_doubt": "The path is highest at an end point, so it has no barrier, to the accuracy of force_tolerance.", "neb_end_point": "The last end point has a residual force of 0.111 eV/Å, so the barrier from this end point is underestimated.", "lost_moment": "An atom or the cell lost its initial magnetic moment."}, "run_times": ["a first look at one charge, with several r²SCAN relaxations side by side, in our DFT code (65 atoms): 204 s on 16 vCPUs (AMD EPYC).", "a stretch of the search, which is many r²SCAN relaxations and elastic bands, in our DFT code, 3 runs (65 to 217 atoms): 6,361 to 7,439 s each on 16 vCPUs (AMD EPYC).", "r²SCAN single point, in our DFT code, 2 runs (65 atoms): 19 to 20 s each on 16 vCPUs (AMD EPYC).", "r²SCAN single point, at the higher cutoff and on the finer mesh, in our DFT code, 2 runs (217 atoms): 374 to 481 s each on 16 vCPUs (AMD EPYC).", "relaxations in r²SCAN and then in HSE06, in our DFT code (65 atoms): 104 s on 16 vCPUs (AMD EPYC).", "elastic bands in r²SCAN and then in HSE06, with their ends' relaxations, in our DFT code (65 atoms): 434 s on 16 vCPUs (AMD EPYC).", "HSE06 single point, in our DFT code (65 atoms): 71 s on 16 vCPUs (AMD EPYC).", "r²SCAN single points that test a closed shell against spin-polarised states, in our DFT code (217 atoms): 822 s on 16 vCPUs (AMD EPYC).", "r²SCAN and HSE06 single points that test a closed shell against spin-polarised states, in our DFT code, 2 runs (65 atoms): 316 to 350 s each on 16 vCPUs (AMD EPYC)."]}